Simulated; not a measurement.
{"formula": "YSc2Mg", "space_group": "I4/mmm", "property": "relaxed structure and formation energy", "method": {"name": "r²SCAN", "program": "dft", "known_error": "On alloys and other crystals with few anions or none in our tests, it missed measured formation enthalpies by 0.05 eV per atom and volumes by 1.5% on average. Its competing phases and elements may have used any of our builds. Put on one zero, their energies agreed within 0.13 meV per atom in nine of ten, but about one magnetic run in fifty ended in another state."}, "notes": ["A learned potential took the relaxation's first steps, and DFT finished it. No distortion of lower symmetry was looked for, except any that an order of spins or orbitals brings, so the crystal may be unstable against one.", "The hull is built from a list of measured and predicted phases of these elements, in the same method. Most of those were relaxed by a learned potential and then loosely by DFT, which in a few left the potential's cell as it was.", "In our tests the cohesive energies of 22 transition metals missed by 0.4 eV per atom on average, and a compound carries its elements' errors in proportion.", "The states at the Fermi level are averaged over about 0.1 eV.", "A label such as Sc1 counts that element's sites, in the structure's order.", "The formation energy is relative to hcp Y (ferromagnetic in r²SCAN, unlike the real metal; the moments lower that metal by about 40 meV per Y atom), hcp Sc (ferromagnetic in r²SCAN, unlike the real metal; the moments lower that metal by about 40 meV per Sc atom) and hcp Mg.", "Our list of phases has no other structure of this formula, so none was compared.", "r²SCAN can give a metal moments that are too large, or that the real one lacks, and can choose the wrong order."], "structure": {"cell": {"a": 4.933, "c": 17.363}, "sites": [["Y", "4e", 0, 0, 0.127], ["Sc", "4c", 0, 0.5, 0], ["Sc", "4e", 0, 0, 0.376], ["Mg", "4d", 0, 0.5, 0.25]], "relaxed_in": "r²SCAN", "before_relaxation": {"source": "a calculated one from the Alexandria database", "space_group": "I4/mmm", "cell": {"a": 4.811, "c": 18.041}, "sites": [["Y", "4e", 0, 0, 0.1247], ["Sc", "4c", 0, 0.5, 0], ["Sc", "4e", 0, 0, 0.374], ["Mg", "4d", 0, 0.5, 0.25]]}}, "values": {"formation_energy_eV_per_atom": 0.002, "energy_above_hull_meV_per_atom": 58, "cohesive_energy_eV_per_atom": 3.47, "band_gap_eV": 0.0, "states_at_fermi_level_per_eV_per_atom": 0.79, "unenhanced_sommerfeld_coefficient_mJ_per_K2_per_mol_of_atoms": 1.87, "density_g_per_cm3": 3.19, "volume_Å3_per_atom": 26.41, "magnetic_order": "antiferromagnetic", "kind_of_order_is_decided_in_this_method": true, "net_moment_μB_per_formula_unit": 0.0, "dimensions_of_bonding": 3, "is_polar": false, "nearest_neighbours_Å": {"Y–Mg": 3.26, "Sc–Sc": 3.27}, "neighbours": {"Y": "4 Mg at 3.26 Å and 8 Sc (4 at 3.31 and 4 at 3.49 Å) [cuboctahedron]", "Sc1": "8 Sc (4 at 3.27 and 4 at 3.49 Å) and 4 Y at 3.31 Å [cuboctahedron]", "Sc2": "4 Sc at 3.27 Å, 4 Mg at 3.30 Å and 4 Y at 3.49 Å [cuboctahedron]", "Mg": "4 Y at 3.26 Å, 4 Sc at 3.30 Å and 4 Mg at 3.49 Å [cuboctahedron]"}, "lowest_mixture_of_other_formulas": [{"formula": "YMg", "space_group": "Pm-3m", "share_of_atoms": 0.5, "formation_energy_eV_per_atom": -0.112, "structure_is_from": "the Materials Project"}, {"formula": "Sc", "share_of_atoms": 0.5}], "energy_above_that_mixture_meV_per_atom": 58}, "run_times": {"relaxation_and_ground_state": ["The learned potential PET-MAD, first guess at the structure, which DFT may not use (8 atoms): 13 s on 4 vCPUs (Intel Xeon).", "r²SCAN single point, 25 runs: from 10 s (8 atoms, 147 k-points, light settings) to 57 s (16 atoms, 72 k-points, spin-polarised, light settings) on 4 vCPUs (Intel Xeon), summing to 13 min.", "r²SCAN single point, 5 runs (16 atoms, spin-polarised): from 8 s to 30 s (both of those: 72 k-points, light settings) on 16 vCPUs, summing to 84 s.", "r²SCAN relaxation, 2 runs (spin-polarised, 5 steps): 15 s (8 atoms, 243 k-points) and 26 s (16 atoms, 128 k-points) on 16 vCPUs.", "r²SCAN single point (8 atoms, 147 k-points, spin-polarised, light settings): 80 s on 4 vCPUs (Intel Xeon).", "r²SCAN single point with band energies (16 atoms, 196 k-points, bands at 79 k-points, spin-polarised): 53 s on 16 vCPUs (Intel Xeon).", "Together these used 1.8 vCPU-hours."]}}